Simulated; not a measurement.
{"formula": "Y6Pt13Al4", "space_group": "Im-3m", "property": "shifts of the vibrations at Γ with pressure", "method": {"name": "harmonic modes at Γ, from force constants by perturbation theory in r²SCAN, in cells with 2% less and more volume, with the shape and atoms relaxed", "program": "The DFT code, with our own scripts for the modes and their slopes", "known_error": "In our only test on a metal, Sb, the slope was nearly twice the measured one, while in 14 insulators without moments, half of 62 measured slopes, all under 10 cm⁻¹ per GPa, were met within 0.4."}, "notes": ["A Grüneisen parameter is −d ln ν/d ln V, and a slope is that times the frequency over the bulk modulus, both at zero pressure and 0 K.", "Under 50 cm⁻¹ neither a Grüneisen parameter nor a slope counts as a value, since a small error in the forces can change them much.", "In our tests, two codes' Grüneisen parameters differed by up to 0.15 for lines above 170 cm⁻¹, and mostly by up to 0.4 for those from 90 to 150, and none under 90 was compared. For a line near 90 cm⁻¹ that pressure softens fast, they were −5.9 and −4.4.", "In our tests on 20 non-magnetic metals in r²SCAN, 1.5 times the k-points along each axis changed the highest line's Grüneisen parameter by 3% or less in 18, and by 10 and 14% in the other two.", "The k-points can move a metal's low modes far: in our tests a denser mesh raised one by half in one metal, and made a large imaginary one real in another.", "The values leave out spin–orbit coupling."], "caution": "Some of these results are doubtful; see the notes after them.", "structure": {"cell": {"a": 9.486}, "sites": [["Y", "12e", 0.3005, 0, 0], ["Pt", "2a", 0, 0, 0], ["Pt", "24h", 0, 0.3204, 0.3204], ["Al", "8c", 0.25, 0.25, 0.25]], "relaxed_in": "r²SCAN", "starting_structure": "a measured one from the Crystallography Open Database"}, "values": {"highest_mode_slope_cm-1_per_GPa": 4.0, "highest_mode_gruneisen_parameter": 1.76, "least_gruneisen_parameter_of_modes_from_50_cm-1": 0.8, "modes": [{"frequency_cm-1": 23, "symmetry": "A2g", "allowed_in": "neither Raman nor infrared", "gruneisen_parameter": null, "slope_cm-1_per_GPa": null, "kinetic_energy_and_motion": "Pt 100%"}, {"frequency_cm-1": 62, "symmetry": "T1u", "allowed_in": "infrared", "gruneisen_parameter": 1.1, "slope_cm-1_per_GPa": 0.5, "kinetic_energy_and_motion": "Pt 87%"}, {"frequency_cm-1": 76, "symmetry": "T2u", "allowed_in": "neither Raman nor infrared", "gruneisen_parameter": 1.3, "slope_cm-1_per_GPa": 0.6, "kinetic_energy_and_motion": "Pt 94%"}, {"frequency_cm-1": 77, "symmetry": "T1g", "allowed_in": "neither Raman nor infrared", "gruneisen_parameter": 2.1, "slope_cm-1_per_GPa": 1.0, "kinetic_energy_and_motion": "Pt 100%"}, {"frequency_cm-1": 77, "symmetry": "T1u", "allowed_in": "infrared", "gruneisen_parameter": 0.8, "slope_cm-1_per_GPa": 0.4, "kinetic_energy_and_motion": "Pt 84%"}, {"frequency_cm-1": 77, "symmetry": "Eg", "allowed_in": "Raman", "gruneisen_parameter": 1.0, "slope_cm-1_per_GPa": 0.5, "kinetic_energy_and_motion": "Pt 93%"}, {"frequency_cm-1": 82, "symmetry": "T2g", "allowed_in": "Raman", "gruneisen_parameter": 1.2, "slope_cm-1_per_GPa": 0.6, "kinetic_energy_and_motion": "Pt 98%"}, {"frequency_cm-1": 85, "symmetry": "A2u", "allowed_in": "neither Raman nor infrared", "gruneisen_parameter": 1.6, "slope_cm-1_per_GPa": 0.8, "kinetic_energy_and_motion": "Pt 97%"}, {"frequency_cm-1": 98, "symmetry": "A1g", "allowed_in": "Raman", "gruneisen_parameter": 1.0, "slope_cm-1_per_GPa": 0.7, "kinetic_energy_and_motion": "Pt 100%"}, {"frequency_cm-1": 120, "symmetry": "T1g", "allowed_in": "neither Raman nor infrared", "gruneisen_parameter": 2.2, "slope_cm-1_per_GPa": 1.7, "kinetic_energy_and_motion": "Y 72%, Pt 28%"}, {"frequency_cm-1": 122, "symmetry": "Eu", "allowed_in": "neither Raman nor infrared", "gruneisen_parameter": 2.3, "slope_cm-1_per_GPa": 1.8, "kinetic_energy_and_motion": "Pt 90%"}, {"frequency_cm-1": 125, "symmetry": "T1u", "allowed_in": "infrared", "gruneisen_parameter": 2.3, "slope_cm-1_per_GPa": 1.8, "kinetic_energy_and_motion": "Y 62%, Pt 30%"}, {"frequency_cm-1": 132, "symmetry": "T2u", "allowed_in": "neither Raman nor infrared", "gruneisen_parameter": 2.2, "slope_cm-1_per_GPa": 1.8, "kinetic_energy_and_motion": "Y 67%, Pt 32%"}, {"frequency_cm-1": 134, "symmetry": "T2g", "allowed_in": "Raman", "gruneisen_parameter": 2.3, "slope_cm-1_per_GPa": 1.9, "kinetic_energy_and_motion": "Y 73%, Pt 27%"}, {"frequency_cm-1": 135, "symmetry": "T1u", "allowed_in": "infrared", "gruneisen_parameter": 2.2, "slope_cm-1_per_GPa": 1.9, "kinetic_energy_and_motion": "Pt 80%"}, {"frequency_cm-1": 154, "symmetry": "Eg", "allowed_in": "Raman", "gruneisen_parameter": 2.2, "slope_cm-1_per_GPa": 2.1, "kinetic_energy_and_motion": "Pt 58%, Y 42%"}, {"frequency_cm-1": 158, "symmetry": "T1u", "allowed_in": "infrared", "gruneisen_parameter": 2.6, "slope_cm-1_per_GPa": 2.6, "kinetic_energy_and_motion": "Y 67%, Pt 33%"}, {"frequency_cm-1": 160, "symmetry": "T1g", "allowed_in": "neither Raman nor infrared", "gruneisen_parameter": 2.5, "slope_cm-1_per_GPa": 2.5, "kinetic_energy_and_motion": "Pt 72%, Y 28%"}, {"frequency_cm-1": 161, "symmetry": "T2g", "allowed_in": "Raman", "gruneisen_parameter": 2.4, "slope_cm-1_per_GPa": 2.4, "kinetic_energy_and_motion": "Pt 75%, Y 25%"}, {"frequency_cm-1": 165, "symmetry": "Eg", "allowed_in": "Raman", "gruneisen_parameter": 2.2, "slope_cm-1_per_GPa": 2.3, "kinetic_energy_and_motion": "Y 51%, Pt 49%"}, {"frequency_cm-1": 166, "symmetry": "T2u", "allowed_in": "neither Raman nor infrared", "gruneisen_parameter": 2.4, "slope_cm-1_per_GPa": 2.6, "kinetic_energy_and_motion": "Pt 74%, Y 25%"}, {"frequency_cm-1": 176, "symmetry": "A2u", "allowed_in": "neither Raman nor infrared", "gruneisen_parameter": 0.85, "slope_cm-1_per_GPa": 0.9, "kinetic_energy_and_motion": "Al 97%"}, {"frequency_cm-1": 178, "symmetry": "A1g", "allowed_in": "Raman", "gruneisen_parameter": 2.12, "slope_cm-1_per_GPa": 2.4, "kinetic_energy_and_motion": "Y 100%"}, {"frequency_cm-1": 202, "symmetry": "T1u", "allowed_in": "infrared", "gruneisen_parameter": 0.99, "slope_cm-1_per_GPa": 1.3, "kinetic_energy_and_motion": "Al 87%"}, {"frequency_cm-1": 335, "symmetry": "Eu", "allowed_in": "neither Raman nor infrared", "gruneisen_parameter": 2.02, "slope_cm-1_per_GPa": 4.3, "kinetic_energy_and_motion": "Al 90%"}, {"frequency_cm-1": 339, "symmetry": "T1u", "allowed_in": "infrared", "gruneisen_parameter": 1.97, "slope_cm-1_per_GPa": 4.2, "kinetic_energy_and_motion": "Al 94%"}, {"frequency_cm-1": 361, "symmetry": "T2u", "allowed_in": "neither Raman nor infrared", "gruneisen_parameter": 1.76, "slope_cm-1_per_GPa": 4.0, "kinetic_energy_and_motion": "Al 96%"}], "bulk_modulus_GPa": 157}, "ground_state": {"method": "r²SCAN", "program": "dft", "energy_above_hull_meV_per_atom": 0, "magnetic_order": "none"}, "notes_on_the_results": {"notes": ["If it's really a metal, free electrons largely hide the infrared lines.", "A separate calculation of its harmonic spectrum, by frozen waves, found no imaginary mode at its own wavevectors."]}, "run_times": {"this_property": ["r²SCAN relaxation in a fixed cell, 3 runs (23 atoms, 6×6×6 k-mesh): from 13 s (3 steps) to 20 s (4 steps) on 16 vCPUs (AMD EPYC), summing to 47 s.", "r²SCAN DFPT Γ-point phonons with their ground state, 3 runs (23 atoms, 6×6×6 k-mesh): 32 to 60 min each on 16 vCPUs, summing to 2.2 h.", "Together these used 35 vCPU-hours."]}}